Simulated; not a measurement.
{"formula": "FeSe4O10", "space_group": "Pnc2", "property": "band gap", "method": {"name": "HSE06, without phonons or spin–orbit coupling", "program": "dft", "known_error": "In our tests on 44 magnetic insulators of 3d metals, HSE06 missed the measured gap, mostly an edge of absorption, by 0.7 eV on average, and was usually too wide."}, "notes": ["Whether the gap is direct is judged in the zone of the magnetic cell, which is twice as large as the crystal's primitive cell and folds its bands.", "HSE06 can hold up moments and open a false gap in a compound that is really a metal, as many with one d electron or a mixed valence are.", "The remaining notes are on the crystal's structure and ground state.", "r²SCAN+U can choose the wrong magnetic order, or give one to a crystal that really has none."], "structure": {"cell": {"a": 5.878, "b": 6.921, "c": 10.375}, "sites": [["Fe", "2a", 0, 0, 0], ["Se", "4c", 0.2256, 0.1481, 0.2945], ["Se", "4c", 0.2822, 0.6427, 0.1142], ["O", "2a", 0, 0, 0.3688], ["O", "2b", 0.5, 0, 0.5281], ["O", "4c", 0.1226, 0.1762, 0.1446], ["O", "4c", 0.1642, 0.142, 0.8626], ["O", "4c", 0.2669, 0.6779, 0.5062], ["O", "4c", 0.4196, 0.7357, 0.2394]], "relaxed_in": "r²SCAN+U (U = 2.5 eV on Fe)", "starting_structure": "a calculated one from the Materials Project"}, "values": {"band_gap_eV": 0.54, "gap_type": "direct", "least_direct_gap_eV": 0.54, "sizes_of_the_largest_moments_within_atomic_spheres_μB": {"Fe": 4.05, "O": 0.18}}, "ground_state": {"method": "r²SCAN+U", "program": "dft", "energy_above_hull_meV_per_atom": 98, "band_gap_eV": 0.21, "magnetic_order": "antiferromagnetic"}, "run_times": {"this_property": ["HSE06 single point with band energies, 2 runs (60 atoms, 8 k-points, bands at 3 k-points, spin-polarised): 2.1 to 2.5 min each on 32 vCPUs (AMD EPYC).", "PBEsol+U single point, 2 runs (60 atoms, 4 k-points, spin-polarised): 16 to 21 s each on 4 vCPUs (AMD EPYC).", "PBEsol+U search for the lowest filling of the orbitals (60 atoms, 4 k-points, spin-polarised, light settings): 42 s on 4 vCPUs (AMD EPYC).", "Together these used 2.5 vCPU-hours."]}}